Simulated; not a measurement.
{"formula": "Ca2GeSiN4", "space_group": "I-4", "property": "point defect", "of": {"defect": "Ca on Ge's site"}, "method": {"name": "r²SCAN supercell at one k-point, searched from several starting structures in PBEsol, corrected for its size, and set against HSE06's band edges", "program": "VASP 6.6.1, with our DFT code for the band edges and the permittivity, and pydefect 0.10.1 for the correction", "known_error": "This sort of defect wasn't checked systematically, but donors' levels deeper than 0.1 eV were 0.4 eV from measured ones on average, and anion vacancies' 0.6 eV, and localised holes were up to 0.8 eV too deep; formation energies were 0.5 eV off for Schottky and Frenkel pairs, nearly all in halides, and a like calculation of neutral oxygen vacancies was 0.8 eV off."}, "notes": ["Charges from +4 to −2 were calculated, in a supercell of 64 atoms whose images lie 10.3 Å apart. There, at one mean-value k-point, away from Γ, VASP relaxed 29 defect structures with PBEsol, and then, with r²SCAN, the best at each charge that the defect held. A relaxation stops, often at its first step in the second functional, once it is predicted to gain under 4 meV more in the first or 8 meV in the second, and that gain is counted. One that runs out of steps may have up to 50 meV left. The size correction (after Kumagai and Oba) uses a static permittivity of 11 to 21 by axis.", "The remaining notes are on the crystal's structure and ground state.", "The gap in r²SCAN is typically 20 to 30% too narrow, by our tests."], "caution": "Some of these results are doubtful; see the notes after them.", "values": {"host_band_gap_eV": 5.01, "stable_charges": [4, 3, 1, 0, -1, -2], "transition_levels": [{"charges": "+4/+3", "above_valence_band_eV": 0.37, "below_conduction_band_eV": 4.64}, {"charges": "+3/+1", "above_valence_band_eV": 0.46, "below_conduction_band_eV": 4.55}, {"charges": "+1/0", "above_valence_band_eV": 0.99, "below_conduction_band_eV": 4.02}, {"charges": "0/-1", "above_valence_band_eV": null, "below_conduction_band_eV": null}, {"charges": "-1/-2", "above_valence_band_eV": 2.02, "below_conduction_band_eV": 2.99, "kind": "hole localised at the defect"}], "formation_energy_with_fermi_level_at_valence_band_top_eV": {"+4": 2.61, "+3": 2.98, "+2": 3.81, "+1": 3.9, "0": 4.89, "-1": 6.3, "-2": 8.32}, "formation_energy_with_fermi_level_in_mid_gap_eV": 3.31, "growth_for_these_energies": {"chemical_potentials_from_elements_at_0_K_eV": {"Ca": -1.62, "Ge": -0.03}, "in_equilibrium_with": ["the phases into which the crystal would decompose, in its place", "solid CaGeN₂ from our own calculations", "solid CaGe₂ from the Materials Project", "solid Ca₂GeN₂ from the Materials Project"]}, "unpaired_electrons": {"+4": 2, "+3": 1, "+1": 3, "0": 2, "-1": 1, "-2": 0}, "capture_of_a_carrier": {"charge_before": -1, "captures": "electron", "zero_phonon_line_eV": 2.99, "relaxation_energy_eV": 1.03, "mean_phonon_energy_meV": 64, "huang_rhys_factor": null, "classical_barrier_to_nonradiative_capture_eV": 0.93, "emission_peak_if_radiative_eV": 1.96, "emission_width_at_300_K_eV": 0.66}}, "structure": {"cell": {"a": 5.327, "c": 7.068}, "sites": [["Ca", "2a", 0, 0, 0], ["Ca", "2c", 0, 0.5, 0.25], ["Ge", "2b", 0, 0, 0.5], ["Si", "2d", 0, 0.5, 0.75], ["N", "8g", 0.1591, 0.2599, 0.6295]], "relaxed_in": "r²SCAN", "starting_structure": "a calculated one from the Open Quantum Materials Database"}, "ground_state": {"method": "r²SCAN", "program": "our DFT code", "energy_above_hull_meV_per_atom": 16, "magnetic_order": "none"}, "notes_on_the_results": {"notes": ["Aligned by the mean electrostatic potential, HSE06's valence-band top lies 0.56 eV below r²SCAN's, and its conduction-band bottom 0.11 eV above r²SCAN's, whose gap is 4.34 eV with the supercell's settings. Unless it is said below, a deep level stays put while those edges move, so its depth changes by that edge's shift.", "The level (+3/+1) takes more than one electron at once (negative U), and there the charge +2 lies 0.37 eV higher. The level (0/−1) isn't settled, since if the localised hole comes out too deep, it comes out too near the valence band. The crossing (0/−2) doesn't depend on that, and lies 1.71 eV above the valence-band top. At the level (−1/−2) the hole is localised on a pair of N that were 2.70 Å apart. Its energy is taken from the orbital that it empties, in the distorted cell with that orbital filled, since r²SCAN would spread it out, and moves with the valence-band top from r²SCAN to HSE06.", "At a charge of −2, it has 4 N at 2.23 Å, where Ge had 4 N at 1.86 Å. At a charge of 0, with two unpaired electrons and 68% of the atoms' spin on three N, it has 4 N at 2.20 to 2.25 Å, where Ge had 4 N at 1.86 Å. At a charge of +1, with three unpaired electrons and 78% of the atoms' spin on five N, it has 4 N at 2.20 to 2.25 Å, where Ge had 4 N at 1.86 Å. At a charge of +3, with one unpaired electron and 85% of the atoms' spin on two N, it has 4 N at 2.20 to 2.32 Å, where Ge had 4 N at 1.86 Å, and lies 0.6 Å off the site, and one N atom has moved 1.2 Å off its site, and two N have formed a bond of 1.38 Å. At a charge of +4, with two unpaired electrons and 83% of the atoms' spin on two N, it has 5 N at 2.17 to 2.57 Å, where Ge had 4 N at 1.86 Å, and lies 0.7 Å off the site, and one N atom has moved 1.3 Å off its site, and two N have formed a bond of 1.29 Å. At a charge of −1 the defect has the localised hole. It is shared by two N, which close from 2.70 to 2.44 Å and hold 50% and 25% of its orbital.", "By these energies the crystal can't form from N₂ at 1000 K and 1 bar (−1.03 eV for N), so, of the growths that its competing phases allow, the one that needs the least of that gas is taken, whether or not it is the best. These energies put the crystal 15 meV per atom above its competing phases of other formulas, which is within the functional's error, so it is taken as level with them, which narrows the chemical potentials' range or fixes them.", "At a charge of −1 the defect can capture an electron from the conduction-band bottom, which frees 2.99 eV. The atoms then move, by 4.4 amu^½ Å in mass-weighted distance, and give 1.03 eV to phonons, so the emission peaks at 1.96 eV. Of that relaxation, 0.38 eV is the correction for the cell's size, mostly for the ions' polarisation beyond it. The motion and its forces are only those within the cell. By the forces that set off that motion, the phonons' mean energy is 64 meV, and so the Huang–Rhys factor is 16. That makes the band 0.60 eV wide at half its height in the cold, and 0.66 eV at 300 K. The two states' parabolas cross 0.93 eV up, which is the classical barrier to capture without light. Any error in HSE06's gap passes into these energies. Stiff modes rule the phonons' mean energy, and far softer ones the atoms' motion, so that Huang–Rhys factor can't be trusted. The electron is taken from its band's edge, though by this method it first traps itself in this crystal, by 0.82 eV, which would lower the zero-phonon line by as much. In our tests in GaN, this method's emission peaks were 0.15 to 0.9 eV too low.", "By this method a hole also traps itself in the perfect crystal, by perhaps 0.23 eV, so no more than the rest of its depth binds it to the defect.", "These numbers aren't settled, and are only for information. Counted from the valence-band top, the runs put the level (0/−1) at 1.41 eV.", "With the Fermi level less than 0.85 eV below the conduction-band bottom its energy is below zero, so it would form until it had pushed the Fermi level back.", "The size correction reaches 2.6 eV, so the energy at a charge of +4 is less sure. The level (+4/+3) lies inside r²SCAN's own valence band, and would leave the gap if it moved with that edge to HSE06's. The level (+3/+1) lies inside r²SCAN's own valence band, and would leave the gap if it moved with that edge to HSE06's. By this method, the last hole at a charge of +4 is bound hardly more deeply, if at all, than one that traps itself in the perfect crystal, which gains perhaps 0.23 eV with its self-interaction avoided. So it may belong or pass to the host, and that charge may not be stable. Each charge's spin was chosen at a k-point that splits degenerate levels, and in PBEsol unless another came close there, so a higher one may be the true one. Only the nearest neighbours are listed, so longer bonds may be left out. HSE06 often makes so wide a gap too narrow, by a few tenths of an eV or, in the widest, by over 2 eV, so levels may lie further from one edge or both than is given, and one just inside the true gap may be missed. The edges' error also passes into the formation energies of charged states, and of those with a shallow or localised carrier.", "The remaining notes are on the crystal's structure and ground state.", "The crystal lies 16 meV per atom above another structure of this formula, one from our own calculations in space group Pc."]}, "run_times": {"this_property": ["Our DFT code, r²SCAN single point (8 atoms, 108 k-points): 5 s on 4 vCPUs (AMD EPYC).", "Our DFT code, HSE06 single point with band energies (8 atoms, 4×4×4 k-mesh, bands at 2 k-points): 15 s on 16 vCPUs (AMD EPYC).", "Our DFT code, r²SCAN single point with band energies (8 atoms, 6×6×6 k-mesh, bands at 4 k-points): 7 s on 4 vCPUs (AMD EPYC).", "Our DFT code, r²SCAN DFPT Γ-point phonons, permittivity and Born charges with their ground state (8 atoms, 108 k-points, further k-points of its own for the field's response): 13 s on 16 vCPUs (AMD EPYC).", "pydefect, finite-size charge corrections, 44 runs: 2 to 4 s each on 4 vCPUs, summing to 1.9 min.", "Its runs, timed or not, include those on the perfect crystal, and any on an element, but not those behind its hull of competing phases."]}}